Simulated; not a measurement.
{"formula": "Zr3Al", "space_group": "Pm-3m", "property": "stiffness", "units": {"bulk modulus": "GPa", "isotropic shear modulus": "GPa", "isotropic Young's modulus": "GPa", "elastic constant C₁₁": "GPa", "elastic constant C₁₂": "GPa", "elastic constant C₁₃": "GPa", "elastic constant C₃₃": "GPa", "elastic constant C₄₄": "GPa", "elastic constant C₆₆": "GPa"}, "notes": ["The starting structure is a calculated one from the Materials Project, with 4 atoms in the primitive cell.", "Each ground state has the lowest of a few collinear magnetic orders, which needn't be the real crystal's.", "A method without structure_from relaxed the crystal itself. Its time sums all of its runs on this crystal, with any search of magnetic orders. A method with structure_from starts from that ground state, whose runs its time leaves out, and so does one with relaxed_again_from, which then relaxes the crystal by its own method. Runs on elements and free atoms, which many crystals share, are mostly left out too. Machines differ, so like runs' times can differ severalfold. K-points are counted before symmetry."], "notes_on_several_methods": [{"methods": ["B3LYP", "PBE0", "r²SCAN0", "r²SCANh"], "note": "With unscreened exchange a metal's shear constants may be further off."}, {"methods": ["B3LYP", "HSE06", "HSE06+D3", "HSEsol", "PBE0", "r²SCAN0", "r²SCANh"], "note": "Those differ slightly, which adds to the error of any difference between the runs, and can by itself fail a check."}], "caution": "Some of these results are doubtful; see the notes after them.", "calculated": {"the local density approximation": [{"method": "LDA", "program": "our DFT code", "structure_from": "LDA", "calculation": "small strains", "values": {"bulk modulus": 113, "isotropic shear modulus": 60.1, "isotropic Young's modulus": 153, "isotropic Poisson's ratio": 0.273, "elastic constant C₁₁": 164, "elastic constant C₁₂": 87.1, "elastic constant C₁₃": 87.1, "elastic constant C₃₃": 164, "elastic constant C₄₄": 81.3, "elastic constant C₆₆": 81.3}, "vCPU_hours": 0.053, "longest_run": "Our DFT code, LDA relaxation in a fixed cell for the elastic constants (4 atoms, 17×17×17 k-mesh, 1 step): 6 s on 16 vCPUs (Intel Xeon)"}], "GGAs": [{"method": "AM05", "program": "VASP 6.6.1", "structure_from": "AM05", "calculation": "small strains", "values": {"bulk modulus": 106, "isotropic shear modulus": 59.8, "isotropic Young's modulus": 151, "isotropic Poisson's ratio": 0.263, "elastic constant C₁₁": 156, "elastic constant C₁₂": 81.1, "elastic constant C₁₃": 81.1, "elastic constant C₃₃": 156, "elastic constant C₄₄": 81.4, "elastic constant C₆₆": 81.4}}, {"method": "BLYP", "program": "our DFT code", "structure_from": "BLYP", "calculation": "small strains", "values": {"bulk modulus": 92.2, "isotropic shear modulus": 48.0, "isotropic Young's modulus": 123, "isotropic Poisson's ratio": 0.278, "elastic constant C₁₁": 136, "elastic constant C₁₂": 70.2, "elastic constant C₁₃": 70.2, "elastic constant C₃₃": 136, "elastic constant C₄₄": 61.7, "elastic constant C₆₆": 61.7}, "vCPU_hours": 0.058, "longest_run": "Our DFT code, BLYP relaxation in a fixed cell for the elastic constants (4 atoms, 17×17×17 k-mesh, 1 step): 7 s on 16 vCPUs (AMD EPYC)"}, {"method": "PBE", "program": "our DFT code", "structure_from": "PBE", "calculation": "small strains", "values": {"bulk modulus": 100, "isotropic shear modulus": 55.4, "isotropic Young's modulus": 140, "isotropic Poisson's ratio": 0.266, "elastic constant C₁₁": 148, "elastic constant C₁₂": 76.1, "elastic constant C₁₃": 76.1, "elastic constant C₃₃": 148, "elastic constant C₄₄": 74.1, "elastic constant C₆₆": 74.1}, "vCPU_hours": 0.08, "longest_run": "Our DFT code, PBE relaxation in a fixed cell for the elastic constants (4 atoms, 17×17×17 k-mesh, 1 step): 11 s on 16 vCPUs (Intel Xeon)"}, {"method": "PBEsol", "program": "our DFT code", "structure_from": "PBEsol", "calculation": "small strains", "values": {"bulk modulus": 107, "isotropic shear modulus": 58.8, "isotropic Young's modulus": 149, "isotropic Poisson's ratio": 0.268, "elastic constant C₁₁": 157, "elastic constant C₁₂": 81.8, "elastic constant C₁₃": 81.8, "elastic constant C₃₃": 157, "elastic constant C₄₄": 79.4, "elastic constant C₆₆": 79.4}, "vCPU_hours": 0.058, "longest_run": "Our DFT code, PBEsol relaxation in a fixed cell for the elastic constants (4 atoms, 17×17×17 k-mesh, 1 step): 7 s on 16 vCPUs (Intel Xeon)"}, {"method": "revPBE", "program": "our DFT code", "structure_from": "revPBE", "calculation": "small strains", "values": {"bulk modulus": 96.3, "isotropic shear modulus": 54.2, "isotropic Young's modulus": 137, "isotropic Poisson's ratio": 0.263, "elastic constant C₁₁": 143, "elastic constant C₁₂": 72.8, "elastic constant C₁₃": 72.8, "elastic constant C₃₃": 143, "elastic constant C₄₄": 72.2, "elastic constant C₆₆": 72.2}, "vCPU_hours": 0.04, "longest_run": "Our DFT code, revPBE relaxation in a fixed cell for the elastic constants (4 atoms, 17×17×17 k-mesh, 1 step): 5 s on 16 vCPUs (AMD EPYC)"}, {"method": "RPBE", "program": "our DFT code", "structure_from": "RPBE", "calculation": "small strains", "values": {"bulk modulus": 95.0, "isotropic shear modulus": 53.7, "isotropic Young's modulus": 136, "isotropic Poisson's ratio": 0.262, "elastic constant C₁₁": 142, "elastic constant C₁₂": 71.6, "elastic constant C₁₃": 71.6, "elastic constant C₃₃": 142, "elastic constant C₄₄": 71.5, "elastic constant C₆₆": 71.5}, "vCPU_hours": 0.036, "longest_run": "Our DFT code, RPBE relaxation in a fixed cell for the elastic constants (4 atoms, 17×17×17 k-mesh, 1 step): 4 s on 16 vCPUs (AMD EPYC)"}], "GGAs with dispersion forces": [{"method": "BEEF-vdW", "program": "VASP 6.6.1", "structure_from": "BEEF-vdW", "calculation": "small strains", "values": {"bulk modulus": 101, "isotropic shear modulus": 56.5, "isotropic Young's modulus": 143, "isotropic Poisson's ratio": 0.265, "elastic constant C₁₁": 149, "elastic constant C₁₂": 77.1, "elastic constant C₁₃": 77.1, "elastic constant C₃₃": 149, "elastic constant C₄₄": 76.4, "elastic constant C₆₆": 76.4}}, {"method": "optB86b-vdW", "program": "VASP 6.6.1", "structure_from": "optB86b-vdW", "calculation": "small strains", "values": {"bulk modulus": 104, "isotropic shear modulus": 57.3, "isotropic Young's modulus": 145, "isotropic Poisson's ratio": 0.268, "elastic constant C₁₁": 153, "elastic constant C₁₂": 79.8, "elastic constant C₁₃": 79.8, "elastic constant C₃₃": 153, "elastic constant C₄₄": 77.1, "elastic constant C₆₆": 77.1}}, {"method": "optB88-vdW", "program": "VASP 6.6.1", "structure_from": "optB88-vdW", "calculation": "small strains", "values": {"bulk modulus": 102, "isotropic shear modulus": 54.6, "isotropic Young's modulus": 139, "isotropic Poisson's ratio": 0.273, "elastic constant C₁₁": 150, "elastic constant C₁₂": 78.0, "elastic constant C₁₃": 78.0, "elastic constant C₃₃": 150, "elastic constant C₄₄": 72.4, "elastic constant C₆₆": 72.4}}, {"method": "PBE+D3", "program": "our DFT code", "structure_from": "PBE+D3", "calculation": "small strains", "values": {"bulk modulus": 107, "isotropic shear modulus": 60.4, "isotropic Young's modulus": 152, "isotropic Poisson's ratio": 0.262, "elastic constant C₁₁": 158, "elastic constant C₁₂": 81.1, "elastic constant C₁₃": 81.1, "elastic constant C₃₃": 158, "elastic constant C₄₄": 82.0, "elastic constant C₆₆": 82.0}, "vCPU_hours": 0.067, "longest_run": "Our DFT code, PBE+D3 relaxation in a fixed cell for the elastic constants (4 atoms, 17×17×17 k-mesh, 1 step): 12 s on 16 vCPUs (Intel Xeon)"}, {"method": "rev-vdW-DF2", "program": "VASP 6.6.1", "structure_from": "rev-vdW-DF2", "calculation": "small strains", "values": {"bulk modulus": 104, "isotropic shear modulus": 56.8, "isotropic Young's modulus": 144, "isotropic Poisson's ratio": 0.268, "elastic constant C₁₁": 152, "elastic constant C₁₂": 79.2, "elastic constant C₁₃": 79.2, "elastic constant C₃₃": 152, "elastic constant C₄₄": 76.3, "elastic constant C₆₆": 76.3}}, {"method": "revPBE+D3", "program": "our DFT code", "structure_from": "revPBE+D3", "calculation": "small strains", "values": {"bulk modulus": 109, "isotropic shear modulus": 63.5, "isotropic Young's modulus": 159, "isotropic Poisson's ratio": 0.255, "elastic constant C₁₁": 162, "elastic constant C₁₂": 82.1, "elastic constant C₁₃": 82.1, "elastic constant C₃₃": 162, "elastic constant C₄₄": 87.0, "elastic constant C₆₆": 87.0}, "vCPU_hours": 0.044, "longest_run": "Our DFT code, revPBE+D3 relaxation in a fixed cell for the elastic constants (4 atoms, 17×17×17 k-mesh, 1 step): 7 s on 16 vCPUs (Intel Xeon)"}, {"method": "rVV10", "program": "VASP 6.6.1", "structure_from": "rVV10", "calculation": "small strains", "values": {"bulk modulus": 101, "isotropic shear modulus": 55.8, "isotropic Young's modulus": 141, "isotropic Poisson's ratio": 0.267, "elastic constant C₁₁": 148, "elastic constant C₁₂": 77.7, "elastic constant C₁₃": 77.7, "elastic constant C₃₃": 148, "elastic constant C₄₄": 76.0, "elastic constant C₆₆": 76.0}}, {"method": "vdW-DF-cx", "program": "VASP 6.6.1", "structure_from": "vdW-DF-cx", "calculation": "small strains", "values": {"bulk modulus": 106, "isotropic shear modulus": 58.7, "isotropic Young's modulus": 149, "isotropic Poisson's ratio": 0.266, "elastic constant C₁₁": 156, "elastic constant C₁₂": 81.2, "elastic constant C₁₃": 81.2, "elastic constant C₃₃": 156, "elastic constant C₄₄": 79.4, "elastic constant C₆₆": 79.4}}, {"method": "vdW-DF2", "program": "VASP 6.6.1", "structure_from": "vdW-DF2", "calculation": "small strains", "values": {"bulk modulus": 92.7, "isotropic shear modulus": 49.8, "isotropic Young's modulus": 127, "isotropic Poisson's ratio": 0.272, "elastic constant C₁₁": 136, "elastic constant C₁₂": 70.9, "elastic constant C₁₃": 70.9, "elastic constant C₃₃": 136, "elastic constant C₄₄": 66.0, "elastic constant C₆₆": 66.0}}, {"method": "vdW-DF3-opt2", "program": "VASP 6.6.1", "structure_from": "vdW-DF3-opt2", "calculation": "small strains", "values": {"bulk modulus": 104, "isotropic shear modulus": 57.2, "isotropic Young's modulus": 145, "isotropic Poisson's ratio": 0.268, "elastic constant C₁₁": 153, "elastic constant C₁₂": 79.9, "elastic constant C₁₃": 79.9, "elastic constant C₃₃": 153, "elastic constant C₄₄": 76.9, "elastic constant C₆₆": 76.9}}], "meta-GGAs": [{"method": "LAK", "program": "VASP 6.6.1", "structure_from": "LAK", "calculation": "small strains", "magnetic_order_of_its_ground_state": "antiferromagnetic", "values": {"bulk modulus": 92.0, "isotropic shear modulus": 51.4, "isotropic Young's modulus": 130, "isotropic Poisson's ratio": 0.265, "elastic constant C₁₁": 133, "elastic constant C₁₂": 71.3, "elastic constant C₁₃": 71.3, "elastic constant C₃₃": 133, "elastic constant C₄₄": 72.1, "elastic constant C₆₆": 72.1}}, {"method": "MS2", "program": "VASP 6.6.1", "structure_from": "MS2", "calculation": "small strains", "values": {"bulk modulus": 103, "isotropic shear modulus": 58.5, "isotropic Young's modulus": 148, "isotropic Poisson's ratio": 0.262, "elastic constant C₁₁": 154, "elastic constant C₁₂": 78.4, "elastic constant C₁₃": 78.4, "elastic constant C₃₃": 154, "elastic constant C₄₄": 78.6, "elastic constant C₆₆": 78.6}}, {"method": "OFR2", "program": "VASP 6.6.1", "structure_from": "OFR2", "calculation": "small strains", "values": {"bulk modulus": 104, "isotropic shear modulus": 60.6, "isotropic Young's modulus": 152, "isotropic Poisson's ratio": 0.255, "elastic constant C₁₁": 156, "elastic constant C₁₂": 77.5, "elastic constant C₁₃": 77.5, "elastic constant C₃₃": 156, "elastic constant C₄₄": 81.2, "elastic constant C₆₆": 81.2}}, {"method": "revTPSS", "program": "VASP 6.6.1", "structure_from": "revTPSS", "calculation": "small strains", "values": {"bulk modulus": 107, "isotropic shear modulus": 59.9, "isotropic Young's modulus": 151, "isotropic Poisson's ratio": 0.263, "elastic constant C₁₁": 156, "elastic constant C₁₂": 81.6, "elastic constant C₁₃": 81.6, "elastic constant C₃₃": 156, "elastic constant C₄₄": 82.2, "elastic constant C₆₆": 82.2}}, {"method": "r²SCAN", "program": "our DFT code", "structure_from": "r²SCAN", "calculation": "small strains", "values": {"bulk modulus": 102, "isotropic shear modulus": 59.1, "isotropic Young's modulus": 149, "isotropic Poisson's ratio": 0.258, "elastic constant C₁₁": 153, "elastic constant C₁₂": 76.8, "elastic constant C₁₃": 76.8, "elastic constant C₃₃": 153, "elastic constant C₄₄": 79.1, "elastic constant C₆₆": 79.1}, "vCPU_hours": 0.071, "longest_run": "Our DFT code, r²SCAN relaxation in a fixed cell for the elastic constants (4 atoms, 17×17×17 k-mesh, 1 step): 8 s on 16 vCPUs (AMD EPYC)"}, {"method": "r²SCAN", "program": "VASP 6.6.1", "structure_from": "r²SCAN", "calculation": "small strains", "values": {"bulk modulus": 102, "isotropic shear modulus": 59.1, "isotropic Young's modulus": 149, "isotropic Poisson's ratio": 0.257, "elastic constant C₁₁": 153, "elastic constant C₁₂": 76.7, "elastic constant C₁₃": 76.7, "elastic constant C₃₃": 153, "elastic constant C₄₄": 79.2, "elastic constant C₆₆": 79.2}}, {"method": "r²SCAN+D3", "program": "our DFT code", "structure_from": "r²SCAN+D3", "calculation": "small strains", "values": {"bulk modulus": 105, "isotropic shear modulus": 61.4, "isotropic Young's modulus": 154, "isotropic Poisson's ratio": 0.256, "elastic constant C₁₁": 158, "elastic constant C₁₂": 79.1, "elastic constant C₁₃": 79.1, "elastic constant C₃₃": 158, "elastic constant C₄₄": 82.8, "elastic constant C₆₆": 82.8}, "vCPU_hours": 0.2, "longest_run": "Our DFT code, r²SCAN+D3 relaxation in a fixed cell for the elastic constants (4 atoms, 17×17×17 k-mesh, 1 step): 30 s on 16 vCPUs (Intel Xeon)"}, {"method": "r²SCAN+D4", "program": "our DFT code", "structure_from": "r²SCAN+D4", "calculation": "small strains", "values": {"bulk modulus": 103, "isotropic shear modulus": 59.8, "isotropic Young's modulus": 150, "isotropic Poisson's ratio": 0.257, "elastic constant C₁₁": 155, "elastic constant C₁₂": 77.6, "elastic constant C₁₃": 77.6, "elastic constant C₃₃": 155, "elastic constant C₄₄": 80.2, "elastic constant C₆₆": 80.2}, "vCPU_hours": 0.15, "longest_run": "Our DFT code, r²SCAN+D4 relaxation in a fixed cell for the elastic constants (4 atoms, 17×17×17 k-mesh, 1 step): 15 s on 16 vCPUs (Intel Xeon)"}, {"method": "r²SCAN+rVV10", "program": "our DFT code", "structure_from": "r²SCAN+rVV10", "calculation": "small strains", "values": {"bulk modulus": 104, "isotropic shear modulus": 60.3, "isotropic Young's modulus": 152, "isotropic Poisson's ratio": 0.257, "elastic constant C₁₁": 156, "elastic constant C₁₂": 78.3, "elastic constant C₁₃": 78.3, "elastic constant C₃₃": 156, "elastic constant C₄₄": 81.1, "elastic constant C₆₆": 81.1}, "vCPU_hours": 0.11, "longest_run": "Our DFT code, r²SCAN+rVV10 relaxation in a fixed cell for the elastic constants (4 atoms, 17×17×17 k-mesh, 1 step): 16 s on 16 vCPUs (Intel Xeon)"}, {"method": "SCAN", "program": "VASP 6.6.1", "structure_from": "SCAN", "calculation": "small strains", "values": {"bulk modulus": 101, "isotropic shear modulus": 56.9, "isotropic Young's modulus": 144, "isotropic Poisson's ratio": 0.263, "elastic constant C₁₁": 151, "elastic constant C₁₂": 75.9, "elastic constant C₁₃": 75.9, "elastic constant C₃₃": 151, "elastic constant C₄₄": 75.1, "elastic constant C₆₆": 75.1}}], "hybrid functionals": [{"method": "B3LYP", "program": "our DFT code", "structure_from": "B3LYP", "calculation": "small strains in a hybrid", "notes": ["Our DFT code strained the relaxed crystal in B3LYP. Its stresses are corrected for a coarse k-mesh by runs of r²SCAN."], "caution": "Some of these results are doubtful; see the notes after them.", "values": {"bulk modulus": 98.3, "isotropic shear modulus": 56.1, "isotropic Young's modulus": 141, "isotropic Poisson's ratio": 0.26, "elastic constant C₁₁": 156, "elastic constant C₁₂": 69.2, "elastic constant C₁₃": 69.2, "elastic constant C₃₃": 156, "elastic constant C₄₄": 66.3, "elastic constant C₆₆": 66.3}, "vCPU_hours": 0.92, "longest_run": "Our DFT code, B3LYP single point for the elastic constants (4 atoms, 500 k-points): 56 s on 16 vCPUs (Intel Xeon)", "notes_on_the_results": {"notes": ["With 500 k-points on the coarse mesh in place of 256, the bulk and shear moduli are 98.5 and 57.7 GPa, and single strains' stiffnesses move by up to 6%."]}}, {"method": "HSE06", "program": "our DFT code", "structure_from": "HSE06", "calculation": "small strains in HSE06", "notes": ["Our DFT code strained the relaxed crystal in HSE06. Its stresses are corrected for a coarse k-mesh by runs of r²SCAN."], "caution": "Some of these results are doubtful; see the notes after them.", "values": {"bulk modulus": 104, "isotropic shear modulus": 62.9, "isotropic Young's modulus": 157, "isotropic Poisson's ratio": 0.247, "elastic constant C₁₁": 162, "elastic constant C₁₂": 74.4, "elastic constant C₁₃": 74.4, "elastic constant C₃₃": 162, "elastic constant C₄₄": 80.3, "elastic constant C₆₆": 80.3}, "vCPU_hours": 1.0, "longest_run": "Our DFT code, HSE06 single point for the elastic constants (4 atoms, 500 k-points): 65 s on 16 vCPUs (Intel Xeon)", "notes_on_the_results": {"notes": ["With 500 k-points on the coarse mesh in place of 256, the bulk and shear moduli are 104 and 63.1 GPa, and single strains' stiffnesses move by up to 1%."]}}, {"method": "HSE06+D3", "program": "our DFT code", "structure_from": "HSE06+D3", "calculation": "small strains in HSE06", "notes": ["Our DFT code strained the relaxed crystal in HSE06+D3. Its stresses are corrected for a coarse k-mesh by runs of r²SCAN+rVV10."], "caution": "Some of these results are doubtful; see the notes after them.", "values": {"bulk modulus": 114, "isotropic shear modulus": 71.3, "isotropic Young's modulus": 177, "isotropic Poisson's ratio": 0.241, "elastic constant C₁₁": 178, "elastic constant C₁₂": 82.1, "elastic constant C₁₃": 82.1, "elastic constant C₃₃": 178, "elastic constant C₄₄": 93.5, "elastic constant C₆₆": 93.5}, "vCPU_hours": 1.8, "longest_run": "Our DFT code, HSE06+D3 relaxation in a fixed cell for the elastic constants (4 atoms, 7×7×7 k-mesh, 1 step): 1.7 min on 16 vCPUs (Intel Xeon)", "notes_on_the_results": {"notes": ["With 500 k-points on the coarse mesh in place of 343, the bulk and shear moduli are 114 and 71.1 GPa, and single strains' stiffnesses move by up to 1%."]}}, {"method": "HSEsol", "program": "our DFT code", "structure_from": "HSEsol", "calculation": "small strains in a hybrid", "notes": ["Our DFT code strained the relaxed crystal in HSEsol. Its stresses are corrected for a coarse k-mesh by runs of r²SCAN."], "caution": "Some of these results are doubtful; see the notes after them.", "values": {"bulk modulus": 109, "isotropic shear modulus": 65.4, "isotropic Young's modulus": 163, "isotropic Poisson's ratio": 0.25, "elastic constant C₁₁": 169, "elastic constant C₁₂": 78.8, "elastic constant C₁₃": 78.8, "elastic constant C₃₃": 169, "elastic constant C₄₄": 83.9, "elastic constant C₆₆": 83.9}, "vCPU_hours": 0.88, "longest_run": "Our DFT code, HSEsol single point for the elastic constants (4 atoms, 500 k-points): 54 s on 16 vCPUs (AMD EPYC)", "notes_on_the_results": {"notes": ["With 500 k-points on the coarse mesh in place of 256, the bulk and shear moduli are 109 and 65.5 GPa, and single strains' stiffnesses move by up to 1%."]}}, {"method": "PBE0", "program": "our DFT code", "structure_from": "PBE0", "calculation": "small strains in a hybrid", "notes": ["Our DFT code strained the relaxed crystal in PBE0. Its stresses are corrected for a coarse k-mesh by runs of r²SCAN."], "caution": "Some of these results are doubtful; see the notes after them.", "values": {"bulk modulus": 104, "isotropic shear modulus": 61.3, "isotropic Young's modulus": 154, "isotropic Poisson's ratio": 0.254, "elastic constant C₁₁": 167, "elastic constant C₁₂": 72.9, "elastic constant C₁₃": 72.9, "elastic constant C₃₃": 167, "elastic constant C₄₄": 73.1, "elastic constant C₆₆": 73.1}, "vCPU_hours": 0.92, "longest_run": "Our DFT code, PBE0 single point for the elastic constants (4 atoms, 500 k-points): 71 s on 16 vCPUs (Intel Xeon)", "notes_on_the_results": {"notes": ["With 500 k-points on the coarse mesh in place of 256, the bulk and shear moduli are 105 and 64.7 GPa, and single strains' stiffnesses move by up to 10%."]}}, {"method": "r²SCAN0", "program": "our DFT code", "structure_from": "r²SCAN0", "calculation": "small strains in a hybrid", "notes": ["Our DFT code strained the relaxed crystal in r²SCAN0. Its stresses are corrected for a coarse k-mesh by runs of r²SCAN."], "caution": "Some of these results are doubtful; see the notes after them.", "values": {"bulk modulus": 106, "isotropic shear modulus": 62.9, "isotropic Young's modulus": 157, "isotropic Poisson's ratio": 0.252, "elastic constant C₁₁": 170, "elastic constant C₁₂": 73.2, "elastic constant C₁₃": 73.2, "elastic constant C₃₃": 170, "elastic constant C₄₄": 74.7, "elastic constant C₆₆": 74.7}, "vCPU_hours": 1.5, "longest_run": "Our DFT code, r²SCAN0 relaxation in a fixed cell for the elastic constants (4 atoms, 256 k-points, 1 step): 80 s on 16 vCPUs (Intel Xeon)", "notes_on_the_results": {"notes": ["With 500 k-points on the coarse mesh in place of 256, the bulk and shear moduli are 105 and 66.2 GPa, and single strains' stiffnesses move by up to 11%."]}}, {"method": "r²SCANh", "program": "our DFT code", "structure_from": "r²SCANh", "calculation": "small strains in a hybrid", "notes": ["Our DFT code strained the relaxed crystal in r²SCANh. Its stresses are corrected for a coarse k-mesh by runs of r²SCAN."], "caution": "Some of these results are doubtful; see the notes after them.", "values": {"bulk modulus": 104, "isotropic shear modulus": 63.2, "isotropic Young's modulus": 158, "isotropic Poisson's ratio": 0.247, "elastic constant C₁₁": 163, "elastic constant C₁₂": 74.6, "elastic constant C₁₃": 74.6, "elastic constant C₃₃": 163, "elastic constant C₄₄": 80.4, "elastic constant C₆₆": 80.4}, "vCPU_hours": 1.2, "longest_run": "Our DFT code, r²SCANh single point for the elastic constants (4 atoms, 500 k-points): 1.7 min on 16 vCPUs (AMD EPYC)", "notes_on_the_results": {"notes": ["With 500 k-points on the coarse mesh in place of 256, the bulk and shear moduli are 104 and 63.5 GPa, and single strains' stiffnesses move by up to 2%."]}}]}, "notes_on_the_results": {"notes_on_several_methods": [{"methods": ["B3LYP", "HSE06", "HSE06+D3", "HSEsol", "PBE0", "r²SCAN0", "r²SCANh"], "note": "r²SCAN has next to no gap there, so that correction is rough."}]}}